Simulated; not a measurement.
{"formula": "RuSbP", "space_group": "Pmn2_1", "property": "Seebeck coefficient against doping and temperature", "of": {"carriers": "electrons"}, "method": {"name": "Boltzmann equation at a constant relaxation time, on r²SCAN's bands with spin–orbit coupling", "program": "The DFT code and BoltzTraP2 26.3.1", "known_error": "In our tests on 18 doped crystals with gaps under 1 eV in r²SCAN, it missed 76 measured coefficients by 24 μV/K in the median, and nine in ten by under 100."}, "notes": ["BoltzTraP2 interpolated the bands from 492 k-points that symmetry leaves distinct, and misses further points near the edges by about 1 meV.", "The undoped values hang on the gap, and the coefficient above all on the assumption that electrons and holes have the same relaxation time.", "Each mass is that of one parabolic band with as many electrons and the same conductivity or Seebeck coefficient. Those are of the electrons alone, and count the undoped crystal's own among them.", "The values without an axis are for grains of all orientations side by side.", "While one sign of carrier conducts, the coefficient depends on how the relaxation time changes with energy, and not on its length. The second set of values has scattering in proportion to the density of states, which in doped crystals missed measurements by more, nearly always falling short, and sometimes had the wrong sign.", "Doping only moves the Fermi level in the static crystal's bands, which is crude at 10²¹ per cm³. Phonon drag and polarons are left out, and whether the crystal can be so doped or so heated isn't calculated."], "caution": "Some of these results are doubtful; see the notes after them.", "values": {"net_doping_per_cm3": [1e+18, 1e+19, 1e+20, 1e+21], "seebeck_coefficient_microvolt_per_K": {"300 K": [-366, -313, -152, -48], "600 K": [-22, -135, -231, -95], "900 K": [-4, -28, -181, -136]}, "seebeck_coefficient_with_scattering_by_density_of_states_microvolt_per_K": {"300 K": [-326, -225, -83, -24], "600 K": [-40, -117, -156, -46], "900 K": [-32, -47, -132, -68]}, "seebeck_coefficient_by_axis_microvolt_per_K": {"a": {"300 K": [-410, -326, -164, -55], "600 K": [-107, -208, -251, -107], "900 K": [-78, -102, -228, -152]}, "b": {"300 K": [-411, -305, -144, -39], "600 K": [-104, -193, -218, -78], "900 K": [-54, -76, -189, -116]}, "c": {"300 K": [-146, -318, -162, -57], "600 K": [186, 76, -230, -107], "900 K": [151, 130, -79, -144]}}, "conductivity_over_relaxation_time_1e18_per_ohm_m_s": {"300 K": [0.049, 0.38, 3.5, 30], "600 K": [0.78, 0.85, 3.4, 29], "900 K": [3.1, 3.1, 4.3, 28]}, "conductivity_over_relaxation_time_by_axis_1e18_per_ohm_m_s": {"a": {"300 K": [0.041, 0.33, 3.3, 35], "600 K": [0.66, 0.76, 3.4, 35], "900 K": [2.9, 2.9, 4.6, 34]}, "b": {"300 K": [0.081, 0.65, 5.8, 40], "600 K": [1.0, 1.2, 5.1, 38], "900 K": [3.8, 3.9, 5.8, 34]}, "c": {"300 K": [0.024, 0.15, 1.4, 15], "600 K": [0.66, 0.59, 1.5, 15], "900 K": [2.6, 2.5, 2.5, 15]}}, "undoped_seebeck_coefficient_microvolt_per_K": {"300 K": -11, "600 K": -8, "900 K": -1}, "undoped_seebeck_coefficient_with_scattering_by_density_of_states_microvolt_per_K": {"300 K": -90, "600 K": -30, "900 K": -30}, "undoped_seebeck_coefficient_by_axis_microvolt_per_K": {"a": {"300 K": -108, "600 K": -93, "900 K": -76}, "b": {"300 K": -167, "600 K": -91, "900 K": -52}, "c": {"300 K": 326, "600 K": 196, "900 K": 153}}, "undoped_conductivity_over_relaxation_time_1e18_per_ohm_m_s": {"300 K": 0.03, "600 K": 0.78, "900 K": 3.1}, "undoped_conductivity_over_relaxation_time_by_axis_1e18_per_ohm_m_s": {"a": {"300 K": 0.023, "600 K": 0.65, "900 K": 2.9}, "b": {"300 K": 0.042, "600 K": 1.0, "900 K": 3.8}, "c": {"300 K": 0.026, "600 K": 0.68, "900 K": 2.6}}, "undoped_carriers_of_each_sign_per_cm3": {"300 K": 4.1e+17, "600 K": 1.2e+19, "900 K": 5.2e+19}, "fermi_level_above_the_conduction_band_bottom_eV": {"300 K": [-0.08, -0.02, 0.06, 0.25], "600 K": [-0.1, -0.08, 0.02, 0.23], "900 K": [-0.1, -0.09, -0.03, 0.21]}, "conductivity_mass_in_electron_masses": {"300 K": [0.74, 0.75, 0.8, 0.94], "600 K": [0.83, 0.83, 0.85, 0.97], "900 K": [0.91, 0.91, 0.92, 1.0]}, "seebeck_mass_in_electron_masses": {"300 K": [1.1, 1.1, 1.3, 1.6], "600 K": [1.4, 1.4, 1.5, 1.7], "900 K": [1.6, 1.6, 1.6, 1.8]}, "highest_power_factor_over_relaxation_time_1e10_W_per_m_K2_s": {"300 K": 8.9, "600 K": 27, "900 K": 51}, "doping_at_that_power_factor_per_cm3": {"300 K": 2e+20, "600 K": 6e+20, "900 K": 1e+21}, "seebeck_coefficient_at_that_power_factor_microvolt_per_K": {"300 K": -108, "600 K": -118, "900 K": -136}, "gap_of_these_bands_eV": 0.22}, "structure": {"cell": {"a": 3.066, "b": 5.561, "c": 6.306}, "sites": [["Ru", "2a", 0, 0.2139, 0], ["Sb", "2a", 0, 0.413, 0.3786], ["P", "2a", 0, 0.063, 0.6466]], "relaxed_in": "r²SCAN", "starting_structure": "a calculated one from the Open Quantum Materials Database"}, "ground_state": {"method": "r²SCAN", "program": "dft", "energy_above_hull_meV_per_atom": 61, "magnetic_order": "none"}, "notes_on_the_results": {"notes": ["The undoped crystal's own electrons and holes change the coefficient by 10 μV/K or more up to 10¹⁸ per cm³ at 300 K, up to 10²⁰ at 600 K and up to 10²⁰ at 900 K, and the second set's often at heavier doping and lower temperature too. Those values hang on the gap, and on giving electrons and holes the same relaxation time. r²SCAN usually makes a gap too narrow. HSE06 gives these bands a gap of 0.61 eV.", "The bands have a gap of 0.22 eV, against a gap of 0.28 eV without spin–orbit coupling.", "Within 0.3 eV of their bottom, the conduction bands have minima at a point near k = (0.27, 0, 0) (2 valleys, in one spin–orbit branch) and at a point near k = (0.27, 0, 0) (2 valleys, in one spin–orbit branch, 0.05 eV higher). Here k is in the reciprocal axes of the conventional cell. Valleys with a barrier of under 15 meV between them count as one. Where the coupling parts the spins, a valley that is named for a point may lie beside it.", "The highest power factor is sought among the dopings of 10¹⁷ to 10²¹ per cm³ that give the coefficient the carriers' own sign, and leave the Fermi level within 0.5 eV of the gap. At 900 K it is still rising at one of those limits.", "The remaining notes are on the crystal's structure and ground state.", "In r²SCAN, a gap as narrow as this crystal's is often half the real one, or less."]}, "run_times": {"this_property": ["r²SCAN+SOC single point with band energies, 3 runs (6 atoms, 168 k-points): from 22 s (bands at 75 k-points) to 36 s (bands at 252 k-points) on 16 vCPUs (Intel Xeon), summing to 86 s.", "BoltzTraP2, band interpolation and Boltzmann transport (6 atoms, 16 bands, 492 irreducible k-points): 9 s on 4 vCPUs (AMD EPYC).", "BoltzTraP2, band interpolation and search for valleys (6 atoms, 16 bands, 492 irreducible k-points): 6 s on 4 vCPUs (AMD EPYC).", "Together these used 24 vCPU-minutes."]}}